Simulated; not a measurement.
{"formula": "SrLa2IrO6", "space_group": "P2_1/c", "property": "band gap", "method": {"name": "HSE06, without phonons or spin–orbit coupling", "program": "The DFT code (and the DFT code for the ground state's spin–orbit coupling)", "known_error": "In our one test on a magnet of a 4d or 5d metal HSE06's gap was about 2 eV wider than the measured one, and in 44 magnetic insulators of 3d metals it missed by 0.7 eV on average."}, "notes": ["Whether the gap is direct is judged in the zone of the magnetic cell, which is twice as large as the crystal's primitive cell and folds its bands.", "HSE06 with spin–orbit coupling isn't set up here for magnets.", "Spin–orbit coupling, which is left out, may change this gap.", "An atomic sphere holds only a third to three quarters of a 4d or 5d ion's spin.", "The remaining notes are on the crystal's structure and ground state.", "The magnetic orders were compared without spin–orbit coupling, which is strong on Ir, and can change which is lowest.", "r²SCAN can choose the wrong magnetic order, or give one to a crystal that really has none."], "caution": "Some of these results are doubtful; see the notes after them.", "values": {"band_gap_eV": 1.62, "gap_type": "direct", "least_direct_gap_eV": 1.62, "band_gap_with_spin_orbit_eV": null, "sizes_of_the_largest_moments_within_atomic_spheres_μB": {"Ir": 0.53}}, "structure": {"cell": {"a": 5.729, "b": 6.089, "c": 10.167, "beta": 124.55}, "sites": [["La", "4e", 0.2287, 0.0588, 0.7445], ["Sr", "2a", 0, 0, 0], ["Ir", "2d", 0.5, 0, 0.5], ["O", "4e", 0.1578, 0.1685, 0.4494], ["O", "4e", 0.2657, 0.7223, 0.4259], ["O", "4e", 0.4007, 0.0655, 0.2737]], "relaxed_in": "r²SCAN", "starting_structure": "a guess, made by putting other elements into a known structure and scaling its cell"}, "ground_state": {"method": "r²SCAN", "program": "The DFT code, and the DFT code for spin–orbit coupling, in r²SCAN's locally collinear form", "energy_above_hull_meV_per_atom": 75, "band_gap_eV": 0.36, "band_gap_with_spin_orbit_eV": 0.5, "magnetic_order": "antiferromagnetic"}, "notes_on_the_results": {"notes": ["HSE06 can hold up moments and open a false gap in a compound of a 4d or 5d metal that is really a metal, as many ruthenates and molybdates are.", "The remaining notes are on the crystal's structure and ground state.", "Spin–orbit coupling takes the ground state's largest spin moment from 0.50 to 0.09 μB.", "The two runs' gaps are 0.52 eV with the coupling and 0.37 eV without it, and the gap that is given adds that change to the ground state's own.", "With spin–orbit coupling, Ir's spin density can point many ways within each atom, and r²SCAN has no unique form for that. The run with it takes the locally collinear form, which follows the spin's direction at each point. The gap and Ir's spin can depend strongly on that choice, and on the code. The projected form, which is the DFT code's default and takes only the spin along one axis, tends to give narrower gaps, and the multicollinear form wider ones. None is known to be the most accurate."]}, "run_times": {"this_property": ["HSE06 single point with band energies (40 atoms, 12 k-points, bands at 2 k-points, spin-polarised): 9.5 min on 32 vCPUs (Intel Xeon)."]}}